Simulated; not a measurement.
{"formula": "BN", "space_group": "F-43m", "property": "the elastic constants, and the bulk, shear and Young's moduli, in a hybrid", "method": {"name": "small strains in a hybrid, starting from the crystal as relaxed in HSEsol", "program": "dft", "run_in": "HSEsol", "as_run": ["The DFT code strained the relaxed crystal in HSEsol. Its stresses are corrected for a coarse k-mesh by runs of r²SCAN."], "in_general": "The crystal is strained slightly along each independent direction, in the hybrid that relaxed it and its own magnetic order. Each cell's atoms are relaxed on a coarse k-mesh, and r²SCAN's change of stress on a fine one corrects for that, except in a magnetic or correlated insulator, or where a strain nearly closes r²SCAN's gap. The moduli are Hill's means at 0 K. The DFT code relaxes the crystal and each strained cell's atoms, and gives the stresses. Our own scripts combine them and fit the constants."}, "notes": ["The DFT code strained the relaxed crystal in HSEsol. Its stresses are corrected for a coarse k-mesh by runs of r²SCAN."], "values": {"bulk_modulus_in_GPa": 413, "shear_modulus_in_GPa": 418, "Young's_modulus_in_GPa": 937}, "structure": {"cell": {"a": 3.584}, "sites": [["B", "4a", 0, 0, 0], ["N", "4c", 0.25, 0.25, 0.25]], "relaxed_in": "HSEsol", "starting_structure": "a measured one from the Crystallography Open Database"}, "notes_on_the_results": {"notes": ["Elastic constants in GPa (atoms relaxed under strains of about 1%): C₁₁ = 851, C₁₂ = 194, C₄₄ = 491.", "A polycrystal, by Hill's mean: bulk modulus 413 GPa, shear modulus 418 GPa, Young's modulus 937 GPa, Poisson's ratio 0.12.", "Held at the hybrid's lattice and not its own, and with its atoms relaxed, r²SCAN gives a bulk modulus of 423 GPa and a shear modulus of 420 GPa."]}, "run_times": {"this_calculation": ["r²SCAN relaxation in a fixed cell for the elastic constants, 3 runs (2 atoms, 12×12×12 k-mesh): from 1 s (1 step) to 3 s (3 steps) on 4 vCPUs (AMD EPYC), summing to 7 s.", "HSEsol relaxation in a fixed cell for the elastic constants, 2 runs (2 atoms, 6×6×6 k-mesh, 3 steps): 3 to 4 s each on 16 vCPUs (AMD EPYC).", "r²SCAN single point for the elastic constants, 4 runs (2 atoms): from 1 s (6×6×6 k-mesh) to 1 s (12×12×12 k-mesh) on 4 vCPUs (AMD EPYC), summing to 4 s.", "Together these used 2.6 vCPU-minutes."]}}